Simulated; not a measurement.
{"material": "amorphous SiO₂/largely crystalline HfO₂ with an oxide layer of 75% Na and 25% Mo", "family": "dipole layers between amorphous silica and largely crystalline hafnia", "design": {"dopant": "Na", "codopant": "Mo", "share": 25}, "added_cations_1e14_per_cm2": {"Mo": 1.81, "Na": 5.44}, "method": "Learned potentials made this structure. NEP89 quenched the two films, and PET-MAD relaxed them, and then, with every mass set to 25 u, melted the middle of the stack at 5000 K, held it at 3200 K for 4.5 ps, cooled it to 1400 K in 9 ps and then to 100 K, and relaxed it. r²SCAN at 500 eV (PAW, Γ point, dipole correction) then relaxed it for up to 12 steps, towards 0.12 eV/Å. Atoms tagged 0 stayed where the potentials put them, and those tagged 2 moved as one body. The undoped stacks' and crystalline oxides' values were calculated beforehand in the DFT code, with the same PAW files. A threshold shift is the vacuum step of a blank, which is the same stack with a layer of HfO₂, less this stack's.", "check_against_measurements": "This method missed its check: for six elements, differences between mean shifts were 0.32 V off, where 0.25 was allowed and predicting no change gives 0.44. That supports a large change's direction, and not its size. The other quantities are unchecked. No measured shift was compared for Mo. No measured shift was compared for Na.", "limits": "There is no silicon channel, gate metal or fixed charge, and the layer was put at the interface by hand. The potentials have no explicit long-range electrostatics. PET-MAD's energies favour large dipoles more than r²SCAN's do, so it probably exaggerates differences between layers. The slab's free faces can set its gap. The melt's height is fixed by an assumed volume for each oxide, which the added thickness mostly repeats.", "note": "This is one small glass. Its step scatters from glass to glass by 0.6 to 1.2 V, depending on the layer, so only the mean of many is a prediction. A state's shares are as the DFT code divides it among the atoms, and another division would give other shares.", "zero_of_the_shifts": "The blank only adds HfO₂ to HfO₂, which should shift nothing, yet its vacuum step lies 0.26 ± 0.05 V from that of the stack with no layer, for an unknown cause. So the zero of these shifts is unsure by about that much, and those from the blank were mostly more negative than the measured ones.", "threshold_shift_of_all_cells_V": {"mean": -1.388, "standard_error": 0.07, "cells": 127, "mean_from_the_stack_with_no_layer": -1.122}, "r2SCAN": {"vacuum_step_hafnia_less_silica_eV": 0.105, "slab_gap_eV": 2.636, "highest_filled_state_shares": {"O": 0.95, "Si": 0.0, "Hf": 0.05, "Na": 0.0, "Mo": 0.0}, "lowest_empty_state_shares": {"O": 0.39, "Si": 0.01, "Hf": 0.02, "Na": 0.01, "Mo": 0.57}, "threshold_shift_V": -1.963, "largest_force_left_eV_per_angstrom": 0.488, "dopants": {"Mo": {"effective_coordination_number": 3.95, "oxygen_bond_angstrom": 1.785, "share_of_its_oxygens_on_Si": 0.33, "share_of_its_oxygens_on_Hf": 0.33}, "Na": {"effective_coordination_number": 4.43, "oxygen_bond_angstrom": 2.39, "share_of_its_oxygens_on_Si": 0.55, "share_of_its_oxygens_on_Hf": 0.36}}, "Si_O_Si_bridges": 45, "oxygens_on_one_Si": 6, "O_O_bonds": 0}, "structure_from_the_learned_potentials": {"cell_angstrom": [10.5, 10.5, 29.0], "elements": "O O Si O Si O O O O O Si Si O O O O O O O Si O O Si O O O O O Si O O O O Si O Si O Si O O Si O O O Si O O O Si O Si Si Si Si Si O O O O O O O O O Si Si Si Si O Si O Si Hf O O O Hf Hf O O O O O O Hf Hf O O O O O O O O O O O O O O O Hf Hf O O Hf Hf O O Hf Hf O O O Hf O O Hf Hf Hf O Hf O O O O O Hf O O Hf Hf O Hf O O O O Hf Hf O O Hf Hf O O Na O O Mo O O Mo O Na Na O Na Na O Na", "tags": "00010011011110000011101100110101000001010110010010111111110011111000000011221221212122212111122122222211211112222122112211212112221121111212111211111111111111111", "positions_angstrom": [[3.497, 2.172, 6.389], [4.709, 10.22, 8.716], [0.591, 2.062, 8.751], [7.438, 2.565, 9.381], [2.102, 1.363, 6.399], [1.678, 7.81, 5.292], [0.949, 2.192, 10.32], [3.018, 3.5, 11.401], [9.574, 1.588, 8.408], [8.728, 0.54, 10.627], [6.943, 4.011, 9.866], [9.451, 5.198, 11.543], [4.543, 5.212, 12.866], [1.025, 2.388, 5.734], [9.637, 4.157, 6.482], [4.038, 8.484, 5.944], [7.383, 0.137, 8.358], [5.687, 0.768, 6.549], [4.75, 7.969, 10.906], [4.285, 4.552, 11.444], [10.22, 6.075, 10.336], [10.448, 8.305, 9.024], [4.626, 1.01, 9.706], [8.144, 4.614, 10.739], [1.365, 6.654, 7.672], [8.922, 6.267, 8.103], [8.143, 7.645, 10.289], [2.309, 7.762, 9.944], [2.509, 8.99, 6.05], [7.292, 0.44, 12.852], [2.26, 10.498, 5.524], [3.228, 1.043, 10.515], [4.19, 7.248, 8.32], [8.236, 1.189, 9.226], [9.948, 6.637, 5.757], [6.011, 10.142, 7.691], [7.526, 5.428, 6.062], [3.825, 7.175, 9.888], [5.747, 3.474, 6.464], [4.937, 9.839, 12.734], [4.978, 2.168, 7.004], [8.308, 1.255, 16.147], [0.018, 4.271, 12.188], [4.911, 2.234, 8.647], [9.001, 5.64, 6.611], [6.657, 7.803, 12.58], [5.216, 6.1, 6.424], [1.629, 1.094, 7.948], [2.257, 2.078, 11.298], [0.963, 3.523, 8.111], [5.109, 8.251, 12.473], [9.393, 7.109, 9.395], [0.674, 1.17, 13.881], [5.752, 0.744, 12.436], [8.124, 7.69, 11.941], [3.71, 5.624, 10.33], [4.151, 7.612, 13.579], [1.828, 1.571, 12.771], [6.573, 4.87, 8.517], [2.074, 9.091, 7.602], [5.638, 3.926, 10.826], [5.795, 0.919, 10.803], [8.982, 8.999, 12.359], [4.987, 1.848, 13.229], [8.701, 0.088, 12.175], [6.244, 4.941, 6.91], [4.938, 7.596, 6.952], [1.471, 7.997, 8.597], [6.199, 8.6, 7.224], [1.042, 6.544, 6.073], [1.518, 5.007, 5.789], [0.704, 3.779, 6.509], [9.956, 9.008, 19.518], [1.243, 0.073, 14.879], [6.459, 6.521, 21.893], [9.959, 3.998, 21.704], [6.442, 3.768, 19.55], [8.208, 5.406, 22.186], [8.204, 9.285, 23.639], [10.024, 10.354, 18.001], [6.458, 3.997, 21.702], [8.205, 5.147, 20.034], [2.958, 6.521, 21.895], [10.015, 5.164, 18.157], [4.708, 5.407, 22.185], [1.207, 0.158, 22.171], [8.211, 6.846, 23.706], [8.235, 10.391, 19.956], [9.957, 1.278, 21.885], [2.953, 10.338, 17.981], [6.549, 7.586, 17.969], [9.845, 0.775, 13.062], [4.704, 5.158, 19.971], [4.706, 9.286, 23.643], [4.708, 6.846, 23.708], [1.235, 5.148, 20.066], [6.455, 9.249, 21.69], [4.706, 4.032, 23.654], [9.958, 6.524, 21.884], [4.706, 1.59, 23.7], [9.958, 9.252, 21.688], [6.459, 7.996, 23.276], [4.734, 6.392, 18.228], [4.668, 10.384, 20.028], [2.958, 9.247, 21.689], [8.222, 6.387, 18.418], [9.969, 3.734, 19.567], [1.229, 2.626, 19.864], [4.703, 2.616, 19.894], [1.207, 5.406, 22.184], [9.958, 7.994, 23.27], [1.209, 4.032, 23.656], [1.207, 1.59, 23.702], [2.906, 5.146, 18.086], [2.958, 7.995, 23.276], [2.957, 1.273, 21.884], [9.966, 7.614, 17.912], [4.709, 1.181, 18.48], [9.958, 2.74, 23.283], [6.457, 2.739, 23.282], [6.411, 10.384, 18.08], [1.226, 1.197, 18.435], [8.206, 4.032, 23.658], [10.029, 2.333, 18.021], [2.956, 3.997, 21.7], [4.7, 7.873, 19.671], [2.858, 7.621, 17.925], [4.706, 0.157, 22.17], [1.203, 6.845, 23.706], [6.457, 1.274, 21.887], [8.167, 1.19, 18.308], [2.976, 3.775, 19.562], [8.207, 1.59, 23.704], [2.957, 8.984, 19.514], [1.223, 10.41, 20.004], [8.199, 2.638, 19.749], [1.192, 7.873, 19.838], [1.206, 9.285, 23.642], [1.209, 6.395, 18.457], [8.207, 0.16, 22.17], [3.284, 4.296, 14.815], [8.244, 7.85, 19.817], [6.476, 8.973, 19.51], [2.958, 2.739, 23.28], [6.483, 5.136, 18.082], [2.979, 2.314, 18.036], [2.306, 8.817, 16.057], [0.168, 2.51, 14.74], [4.668, 6.315, 16.06], [3.655, 5.99, 14.633], [8.617, 4.174, 16.151], [6.375, 2.348, 18.013], [8.837, 2.744, 15.254], [2.06, 6.644, 14.955], [3.454, 0.536, 14.104], [5.627, 3.603, 14.243], [8.835, 6.367, 12.53], [1.499, 4.806, 10.095], [1.005, 4.552, 14.129], [7.822, 2.978, 13.903], [9.662, 9.734, 15.853]]}, "structure_after_r2SCAN": {"cell_angstrom": [10.5, 10.5, 29.0], "elements": "O O Si O Si O O O O O Si Si O O O O O O O Si O O Si O O O O O Si O O O O Si O Si O Si O O Si O O O Si O O O Si O Si Si Si Si Si O O O O O O O O O Si Si Si Si O Si O Si Hf O O O Hf Hf O O O O O O Hf Hf O O O O O O O O O O O O O O O Hf Hf O O Hf Hf O O Hf Hf O O O Hf O O Hf Hf Hf O Hf O O O O O Hf O O Hf Hf O Hf O O O O Hf Hf O O Hf Hf O O Na O O Mo O O Mo O Na Na O Na Na O Na", "tags": "00010011011110000011101100110101000001010110010010111111110011111000000011221221212122212111122122222211211112222122112211212112221121111212111211111111111111111", "positions_angstrom": [[3.497, 2.172, 6.389], [4.709, 10.22, 8.716], [0.591, 2.062, 8.751], [7.431, 2.55, 9.361], [2.102, 1.363, 6.399], [1.678, 7.81, 5.292], [0.933, 2.199, 10.32], [3.062, 3.441, 11.286], [9.574, 1.588, 8.408], [8.771, 0.563, 10.631], [6.97, 4.002, 9.835], [9.415, 5.24, 11.531], [4.561, 5.255, 12.677], [1.025, 2.388, 5.734], [9.637, 4.157, 6.482], [4.038, 8.484, 5.944], [7.383, 0.137, 8.358], [5.687, 0.768, 6.549], [4.741, 8.014, 10.851], [4.281, 4.524, 11.3], [10.198, 6.143, 10.364], [10.448, 8.305, 9.024], [4.642, 1.005, 9.71], [8.189, 4.627, 10.645], [1.365, 6.654, 7.672], [8.922, 6.267, 8.103], [8.072, 7.647, 10.245], [2.298, 7.77, 9.946], [2.509, 8.99, 6.05], [7.325, 0.301, 12.803], [2.26, 10.498, 5.524], [3.194, 0.986, 10.398], [4.19, 7.248, 8.32], [8.236, 1.189, 9.226], [9.948, 6.637, 5.757], [6.011, 10.142, 7.691], [7.526, 5.428, 6.062], [3.809, 7.185, 9.874], [5.747, 3.474, 6.464], [4.9, 9.898, 12.762], [4.978, 2.168, 7.004], [8.367, 1.314, 15.304], [0.006, 4.382, 12.216], [4.911, 2.234, 8.647], [9.001, 5.64, 6.611], [6.568, 7.841, 12.569], [5.216, 6.1, 6.424], [1.629, 1.094, 7.948], [2.288, 2.025, 11.215], [0.963, 3.523, 8.111], [5.015, 8.32, 12.438], [9.368, 7.134, 9.39], [0.818, 1.226, 13.814], [5.79, 0.77, 12.518], [8.019, 7.69, 11.9], [3.69, 5.61, 10.229], [3.906, 7.63, 13.386], [1.962, 1.448, 12.668], [6.573, 4.87, 8.517], [2.074, 9.091, 7.602], [5.668, 3.924, 10.784], [5.747, 0.974, 10.866], [8.993, 8.926, 12.292], [5.256, 1.979, 13.356], [8.763, 0.037, 12.165], [6.244, 4.941, 6.91], [4.938, 7.596, 6.952], [1.471, 7.997, 8.597], [6.199, 8.6, 7.224], [1.042, 6.544, 6.073], [1.518, 5.007, 5.789], [0.704, 3.779, 6.509], [10.224, 8.936, 18.634], [1.465, 0.458, 15.064], [6.742, 6.443, 20.981], [10.242, 3.92, 20.792], [6.719, 3.679, 18.676], [8.492, 5.327, 21.274], [8.487, 9.206, 22.727], [10.175, 10.312, 17.147], [6.742, 3.918, 20.79], [8.55, 5.075, 19.11], [3.241, 6.442, 20.983], [10.324, 5.097, 17.125], [4.991, 5.328, 21.273], [1.49, 0.08, 21.259], [8.495, 6.768, 22.794], [8.481, 10.314, 19.09], [10.241, 1.199, 20.973], [3.298, 10.287, 17.104], [6.801, 7.526, 17.084], [10.008, 0.549, 13.088], [4.971, 5.067, 19.102], [4.989, 9.207, 22.731], [4.991, 6.767, 22.797], [1.482, 5.082, 19.106], [6.738, 9.17, 20.778], [4.99, 3.954, 22.743], [10.242, 6.445, 20.972], [4.989, 1.512, 22.788], [10.242, 9.173, 20.776], [6.742, 7.917, 22.364], [5.042, 6.337, 17.486], [4.964, 10.317, 19.134], [3.241, 9.168, 20.777], [8.498, 6.327, 17.507], [10.266, 3.691, 18.613], [1.502, 2.532, 18.821], [4.94, 2.542, 18.984], [1.49, 5.328, 21.272], [10.242, 7.915, 22.359], [1.492, 3.954, 22.744], [1.491, 1.511, 22.79], [3.19, 5.082, 17.194], [3.241, 7.916, 22.364], [3.24, 1.194, 20.972], [10.202, 7.586, 16.958], [4.991, 1.119, 17.586], [10.241, 2.661, 22.372], [6.741, 2.66, 22.37], [6.685, 10.325, 17.187], [1.458, 1.079, 17.368], [8.49, 3.953, 22.746], [10.244, 2.298, 17.07], [3.239, 3.918, 20.788], [5.022, 7.809, 18.906], [3.294, 7.573, 17.102], [4.989, 0.078, 21.258], [1.486, 6.766, 22.794], [6.741, 1.195, 20.976], [8.438, 1.127, 17.455], [3.215, 3.679, 18.639], [8.491, 1.511, 22.792], [3.261, 8.935, 18.641], [1.494, 10.34, 19.025], [8.49, 2.572, 18.876], [1.473, 7.806, 18.857], [1.49, 9.206, 22.73], [1.521, 6.371, 17.457], [8.491, 0.081, 21.258], [2.864, 4.249, 14.268], [8.524, 7.772, 18.917], [6.763, 8.918, 18.629], [3.241, 2.66, 22.368], [6.77, 5.075, 17.252], [3.278, 2.266, 17.01], [3.076, 9.004, 15.193], [0.283, 2.694, 14.304], [4.945, 5.877, 15.334], [3.508, 5.859, 14.324], [8.465, 4.269, 15.259], [6.642, 2.303, 17.147], [8.894, 2.794, 14.473], [2.026, 6.623, 15.02], [3.481, 1.981, 14.59], [6.136, 4.048, 13.941], [8.683, 6.346, 12.504], [1.445, 4.799, 10.188], [0.513, 4.951, 14.377], [8.059, 2.9, 12.983], [10.001, 9.14, 15.231]]}, "run_times": ["melt and quench of 2 cells with the learned potential PET-MAD, 64 runs (161 atoms): 1,928 to 7,036 s each on 4 vCPUs (AMD EPYC, Intel Xeon).", "r²SCAN relaxation, 127 runs (161 atoms): 103 to 718 s each on 16 vCPUs (AMD EPYC, Intel Xeon).", "HSE06 single point, 4 runs (161 atoms): 745 to 790 s each on 16 vCPUs (AMD EPYC, Intel Xeon)."]}